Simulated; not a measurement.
{"formula": "BaMg2S3", "space_group": "Immm", "property": "dielectric response", "method": {"name": "r²SCAN perturbation theory, at 0 K", "program": "dft", "known_error": "In our tests against measurements, in r²SCAN, electronic permittivities of main-group and closed-shell compounds were typically 4% too high (65 crystals), and static ones under 20 were 4% off (85, mostly measured at room temperature)."}, "notes": ["The indices and the reflectance, at normal incidence, hold well below the gap and above the vibrations, and the polarisability is by Clausius and Mossotti's relation. A single permittivity is a mean over directions, and the single index and the reflectance follow from the mean electronic permittivity. The principal indices are listed lowest first, and the birefringence is their spread.", "Tensors have x along a and y in the plane of a and b, and a Born tensor is that of the atom at its site's listed position, with a row for each direction of the field. An element's sites are numbered in the structure's order.", "The listed frequencies are harmonic, at Γ and transverse, with each degenerate set given once. Stability away from Γ wasn't calculated.", "The remaining notes are on the crystal's structure and ground state.", "The gap in r²SCAN is typically 20 to 30% too narrow, by our tests."], "values": {"static_permittivity": 14.4, "electronic_permittivity": 4.62, "ionic_permittivity": 9.74, "refractive_index": 2.15, "principal_refractive_indices": [2.126, 2.135, 2.184], "birefringence": 0.059, "reflectance_below_the_gap": 0.133, "electronic_polarisability_Å3_per_formula_unit": 18.1, "static_permittivity_tensor": [[13.4, 0, 0], [0, 18.3, 0], [0, 0, 11.3]], "electronic_permittivity_tensor": [[4.52, 0, 0], [0, 4.77, 0], [0, 0, 4.56]], "born_charges_e": [{"site": "Ba", "mean": 2.82, "tensor": [[2.99, 0, 0], [0, 2.72, 0], [0, 0, 2.75]]}, {"site": "Mg", "mean": 2.08, "tensor": [[1.82, 0, 0], [0, 2.36, 0], [0, 0, 2.06]]}, {"site": "S1", "mean": -2.39, "tensor": [[-1.96, 0, 0], [0, -2.53, 0], [0, 0, -2.67]]}, {"site": "S2", "mean": -2.3, "tensor": [[-2.34, 0, 0], [0, -2.46, 0], [0, 0, -2.1]]}], "infrared_active_frequencies_cm-1": [75, 85, 102, 112, 165, 229, 273, 291, 342], "permittivity_that_each_adds": [0.44, 1.29, 1.65, 1.41, 1.97, 1.25, 0.24, 0.88, 0.6], "other_optical_frequencies_cm-1": [166, 172, 215, 299, 303, 310], "highest_polar_longitudinal_frequency_cm-1": 418}, "structure": {"cell": {"a": 4.102, "b": 5.214, "c": 12.988}, "sites": [["Ba", "2a", 0, 0, 0], ["Mg", "4i", 0, 0, 0.3098], ["S", "2c", 0.5, 0.5, 0], ["S", "4j", 0.5, 0, 0.1996]], "relaxed_in": "r²SCAN", "starting_structure": "a calculated one from the Alexandria database"}, "ground_state": {"method": "r²SCAN", "program": "dft", "energy_above_hull_meV_per_atom": 23, "magnetic_order": "none"}, "notes_on_the_results": {"notes": ["Of the 9.74 that the ions add to the mean permittivity, 1.97 comes from the vibration at 165 cm⁻¹ (kinetic energy 79% S and 20% Mg), 1.65 from that at 102 cm⁻¹ (81% S and 19% Ba) and 1.41 from that at 112 cm⁻¹ (51% Ba, 37% S and 12% Mg). The lowest vibration that adds 0.1 or more is at 75 cm⁻¹ (44% S, 32% Ba and 24% Mg), and adds 0.44. The polar vibrations' mean frequency, weighted by what each adds and taken over inverse squares, is 123 cm⁻¹.", "The lowest optical vibration's kinetic energy is 44% S, 32% Ba and 24% Mg, and the highest one's 52% S and 48% Mg.", "The structure's symmetry forbids piezoelectricity."]}, "run_times": {"this_property": ["r²SCAN DFPT Γ-point phonons, permittivity and Born charges with their ground state (6 atoms, 135 k-points, further k-points of its own for the field's response): 16 s on 16 vCPUs (AMD EPYC)."]}}